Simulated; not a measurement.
{"material": "amorphous SiO₂/largely crystalline HfO₂ with an oxide layer of 50% Be and 50% Tm", "family": "dipole layers between amorphous silica and largely crystalline hafnia", "design": {"dopant": "Be", "codopant": "Tm", "share": 50}, "added_cations_1e14_per_cm2": {"Be": 3.63, "Tm": 3.63}, "method": "Learned potentials made this structure. NEP89 quenched the two films, and PET-MAD relaxed them, and then, with every mass set to 25 u, melted the middle of the stack at 5000 K, held it at 3200 K for 4.5 ps, cooled it to 1400 K in 9 ps and then to 100 K, and relaxed it. r²SCAN in our DFT code at 500 eV (PAW, Γ point, dipole correction) then relaxed it for up to 12 steps, towards 0.12 eV/Å. Atoms tagged 0 stayed where the potentials put them, and those tagged 2 moved as one body. The undoped stacks' and crystalline oxides' values were calculated beforehand in our DFT code, with the same PAW files. A threshold shift is the vacuum step of a blank, which is the same stack with a layer of HfO₂, less this stack's. The learned potential is poor for open 4f shells, so it melted Lu in place of Tm, and only the DFT relaxation tells the two apart. There Tm is trivalent, with its 4f electrons held in the core, so their levels are left out of the gap.", "check_against_measurements": "This method missed its check: for six elements, differences between mean shifts were 0.32 V off, where 0.25 was allowed and predicting no change gives 0.44. That supports a large change's direction, and not its size. The other quantities are unchecked. No measured shift was compared for Be. No measured shift was compared for Tm.", "limits": "There is no silicon channel, gate metal or fixed charge, and the layer was put at the interface by hand. The potentials have no explicit long-range electrostatics. PET-MAD's energies favour large dipoles more than r²SCAN's do, so it probably exaggerates differences between layers. The slab's free faces can set its gap. The melt's height is fixed by an assumed volume for each oxide, which the added thickness mostly repeats.", "note": "This is one small glass. Its step scatters from glass to glass by 0.6 to 1.2 V, depending on the layer, so only the mean of many is a prediction. A state's shares are as our DFT code divides it among the atoms, and another division would give other shares.", "caution": "Some of these results are doubtful; see the notes after them.", "zero_of_the_shifts": "The blank only adds HfO₂ to HfO₂, which should shift nothing, yet its vacuum step lies 0.26 ± 0.05 V from that of the stack with no layer, for an unknown cause. So the zero of these shifts is unsure by about that much, and those from the blank were mostly more negative than the measured ones. This layer's mean shift is negative from the blank and positive from the stack with no layer, so the calculation doesn't show which way it moves a threshold.", "threshold_shift_of_all_cells_V": {"mean": -0.06, "standard_error": 0.083, "cells": 127, "mean_from_the_stack_with_no_layer": 0.203}, "r2SCAN": {"vacuum_step_hafnia_less_silica_eV": -2.121, "slab_gap_eV": 3.548, "highest_filled_state_shares": {"O": 0.95, "Si": 0.04, "Hf": 0.0, "Be": 0.01, "Tm": 0.0}, "lowest_empty_state_shares": {"O": 0.4, "Si": 0.0, "Hf": 0.6, "Be": 0.0, "Tm": 0.0}, "threshold_shift_V": 0.551, "largest_force_left_eV_per_angstrom": 0.107, "dopants": {"Be": {"effective_coordination_number": 2.96, "oxygen_bond_angstrom": 1.554, "share_of_its_oxygens_on_Si": 0.55, "share_of_its_oxygens_on_Hf": 0.45}, "Tm": {"effective_coordination_number": 4.96, "oxygen_bond_angstrom": 2.206, "share_of_its_oxygens_on_Si": 0.56, "share_of_its_oxygens_on_Hf": 0.56}}, "Si_O_Si_bridges": 40, "oxygens_on_one_Si": 16, "O_O_bonds": 0}, "structure_from_the_learned_potentials": {"cell_angstrom": [10.5, 10.5, 28.0], "elements": "O Si Si O O Si Si O O Si O O O O O O Si Si O O O O O Si O O O O O Si O O Si Si Si O O O O O Si O Si O O Si O Si O O O O O O Si Si Si O Si O Si O O O O O Si Si Si O O O O O O O Hf O O Hf Hf O Hf O Hf O O Hf O O O Hf O O Hf O Hf O O Hf O O O O Hf O O O Hf Hf O O O Hf O Hf O Hf O O O Hf O Hf O Hf O O O Hf O O Hf O O Hf O Hf O O O Hf O O O Be Be Be Tm O O Tm O O O Tm O O Tm Be O O", "tags": "011101101001001000001100111100000101100011010011010001100011010011011000122121121211212112122221111211222212211222212111211221121211122122112122111111111111111111", "positions_angstrom": [[3.617, 1.126, 7.171], [7.695, 2.552, 10.686], [4.522, 0.84, 13.885], [0.229, 0.997, 9.624], [2.63, 7.328, 5.344], [4.264, 8.474, 12.444], [1.399, 1.565, 10.552], [6.095, 4.151, 5.581], [2.889, 7.807, 13.247], [1.507, 3.139, 5.967], [9.418, 0.23, 5.798], [1.417, 7.863, 9.577], [2.141, 4.634, 5.728], [0.182, 6.115, 5.79], [6.28, 2.942, 9.919], [10.441, 2.784, 5.635], [6.279, 2.517, 5.772], [1.749, 6.162, 6.12], [7.219, 9.412, 6.65], [8.988, 1.961, 7.721], [10.405, 4.843, 17.93], [8.92, 3.566, 10.532], [2.459, 2.173, 5.07], [8.832, 9.543, 6.751], [6.044, 4.987, 12.812], [4.252, 8.412, 10.823], [9.554, 7.831, 10.526], [0.168, 6.961, 12.741], [9.32, 8.074, 6.355], [2.61, 7.685, 8.44], [4.846, 8.746, 6.111], [6.202, 2.205, 7.37], [6.778, 5.261, 6.572], [9.324, 7.653, 12.09], [9.443, 6.507, 6.726], [8.148, 1.089, 10.062], [5.491, 7.544, 12.961], [1.699, 2.822, 7.562], [9.465, 6.393, 8.358], [7.808, 2.2, 5.32], [1.599, 6.497, 13.299], [9.18, 9.001, 13.002], [3.26, 8.761, 5.888], [0.354, 5.49, 10.338], [5.09, 1.649, 5.055], [9.194, 1.832, 6.096], [2.773, 1.599, 9.651], [9.42, 2.587, 14.611], [9.324, 9.931, 8.249], [6.018, 6.513, 10.61], [3.969, 6.852, 8.754], [2.619, 8.9, 7.365], [6.53, 4.688, 8.072], [7.252, 2.328, 12.227], [6.424, 6.41, 12.195], [3.077, 2.262, 8.198], [6.088, 8.315, 7.017], [6.265, 6.781, 6.527], [0.026, 6.848, 9.598], [0.265, 9.611, 15.273], [3.602, 1.123, 5.54], [1.09, 3.094, 11.014], [8.343, 5.433, 6.227], [1.749, 6.509, 7.728], [7.992, 6.767, 12.4], [5.284, 5.14, 18.071], [5.746, 3.326, 8.449], [9.282, 0.897, 8.933], [5.114, 7.51, 9.726], [5.972, 8.356, 8.65], [3.092, 10.142, 5.037], [4.138, 3.494, 8.298], [1.917, 2.99, 19.343], [0.171, 7.966, 20.939], [0.219, 9.717, 22.894], [7.325, 9.641, 19.245], [1.585, 9.716, 21.419], [2.538, 3.092, 15.197], [6.029, 1.145, 14.498], [6.834, 2.709, 21.438], [5.992, 6.042, 16.415], [5.423, 0.964, 20.949], [6.167, 3.079, 17.562], [6.953, 1.077, 17.446], [9.426, 4.46, 22.53], [9.602, 10.029, 18.167], [8.278, 9.713, 22.959], [8.676, 7.983, 18.777], [8.298, 3.729, 14.373], [7.945, 4.459, 21.151], [7.709, 6.474, 15.358], [6.834, 6.21, 21.437], [3.021, 9.714, 22.953], [8.28, 6.213, 22.959], [1.585, 2.715, 21.416], [4.53, 9.396, 18.457], [3.089, 8.19, 18.958], [6.99, 7.609, 17.738], [10.131, 3.174, 15.949], [6.837, 9.711, 21.433], [9.768, 2.39, 18.626], [1.646, 9.49, 19.206], [5.464, 2.709, 22.91], [5.418, 4.458, 20.951], [1.584, 6.216, 21.419], [2.7, 7.966, 21.135], [2.547, 4.397, 17.303], [7.949, 7.961, 21.146], [9.424, 7.962, 22.529], [3.554, 4.348, 19.037], [5.033, 7.937, 16.167], [5.42, 7.955, 20.95], [8.279, 2.709, 22.963], [9.426, 0.962, 22.528], [5.465, 6.207, 22.91], [0.971, 3.091, 17.591], [0.169, 4.464, 20.938], [0.844, 9.812, 17.204], [8.748, 1.089, 14.66], [5.882, 3.866, 15.692], [0.221, 2.715, 22.895], [8.923, 4.314, 19.147], [7.33, 2.82, 19.354], [4.167, 4.463, 22.531], [5.464, 9.711, 22.9], [6.325, 3.256, 13.688], [8.405, 6.203, 19.536], [2.702, 0.963, 21.133], [7.795, 4.532, 17.427], [4.167, 7.962, 22.531], [1.572, 1.167, 16.864], [2.694, 6.252, 19.339], [8.365, 0.982, 18.924], [2.698, 4.468, 21.135], [0.22, 6.213, 22.896], [6.154, 9.408, 17.412], [0.173, 0.969, 20.937], [4.169, 0.962, 22.53], [4.307, 2.292, 13.145], [7.273, 9.598, 15.642], [7.951, 0.962, 21.143], [3.197, 7.483, 15.435], [3.022, 2.714, 22.946], [3.022, 6.216, 22.95], [0.151, 2.316, 13.592], [7.34, 0.483, 14.998], [2.587, 1.619, 15.724], [10.371, 4.074, 10.573], [2.166, 3.081, 12.984], [3.985, 5.688, 15.559], [2.234, 5.154, 12.79], [8.843, 8.335, 15.207], [1.428, 6.548, 14.917], [4.505, 2.682, 18.387], [9.68, 7.601, 17.091], [9.279, 5.204, 16.104], [1.569, 0.751, 11.962], [4.48, 9.98, 12.958], [0.028, 0.148, 13.399], [3.108, 4.37, 15.879], [3.402, 0.551, 15.015], [2.3, 8.275, 17.027]]}, "structure_after_r2SCAN": {"cell_angstrom": [10.5, 10.5, 28.0], "elements": "O Si Si O O Si Si O O Si O O O O O O Si Si O O O O O Si O O O O O Si O O Si Si Si O O O O O Si O Si O O Si O Si O O O O O O Si Si Si O Si O Si O O O O O Si Si Si O O O O O O O Hf O O Hf Hf O Hf O Hf O O Hf O O O Hf O O Hf O Hf O O Hf O O O O Hf O O O Hf Hf O O O Hf O Hf O Hf O O O Hf O Hf O Hf O O O Hf O O Hf O O Hf O Hf O O O Hf O O O Be Be Be Tm O O Tm O O O Tm O O Tm Be O O", "tags": "011101101001001000001100111100000101100011010011010001100011010011011000122121121211212112122221111211222212211222212111211221121211122122112122111111111111111111", "positions_angstrom": [[3.617, 1.126, 7.171], [7.711, 2.578, 10.655], [4.554, 1.006, 13.81], [0.224, 0.997, 9.653], [2.63, 7.328, 5.344], [4.294, 8.629, 12.392], [1.409, 1.632, 10.518], [6.095, 4.151, 5.581], [2.91, 7.974, 13.182], [1.507, 3.139, 5.967], [9.418, 0.23, 5.798], [1.42, 7.879, 9.572], [2.141, 4.634, 5.728], [0.182, 6.115, 5.79], [6.281, 2.941, 9.915], [10.441, 2.784, 5.635], [6.279, 2.517, 5.772], [1.749, 6.162, 6.12], [7.219, 9.412, 6.65], [8.988, 1.961, 7.721], [10.4, 5.072, 17.836], [8.942, 3.568, 10.454], [2.459, 2.173, 5.07], [8.832, 9.543, 6.751], [6.045, 5.148, 12.802], [4.249, 8.496, 10.779], [9.542, 7.952, 10.447], [0.172, 7.204, 12.717], [9.32, 8.074, 6.355], [2.61, 7.685, 8.44], [4.846, 8.746, 6.111], [6.202, 2.205, 7.37], [6.778, 5.261, 6.572], [9.32, 7.83, 12.011], [9.443, 6.507, 6.726], [8.149, 1.093, 10.066], [5.522, 7.712, 12.929], [1.699, 2.822, 7.562], [9.465, 6.393, 8.358], [7.808, 2.2, 5.32], [1.604, 6.682, 13.229], [9.145, 9.21, 12.868], [3.26, 8.761, 5.888], [0.285, 5.576, 10.402], [5.09, 1.649, 5.055], [9.194, 1.832, 6.096], [2.786, 1.595, 9.64], [9.437, 2.827, 14.52], [9.324, 9.931, 8.249], [6.022, 6.591, 10.613], [3.969, 6.852, 8.754], [2.619, 8.9, 7.365], [6.53, 4.688, 8.072], [7.304, 2.423, 12.213], [6.442, 6.559, 12.185], [3.077, 2.262, 8.198], [6.088, 8.315, 7.017], [6.265, 6.781, 6.527], [0.006, 6.899, 9.589], [0.238, 9.799, 15.166], [3.602, 1.123, 5.54], [1.116, 3.183, 10.903], [8.343, 5.433, 6.227], [1.749, 6.509, 7.728], [8.013, 6.926, 12.368], [5.272, 5.335, 17.983], [5.746, 3.326, 8.449], [9.282, 0.899, 8.934], [5.098, 7.546, 9.717], [5.972, 8.356, 8.65], [3.092, 10.142, 5.037], [4.138, 3.494, 8.298], [1.881, 3.215, 19.23], [0.048, 8.217, 20.797], [0.097, 9.968, 22.752], [7.3, 9.892, 19.11], [1.463, 9.967, 21.277], [2.61, 3.277, 15.094], [6.031, 1.338, 14.476], [6.711, 2.96, 21.296], [6.024, 6.248, 16.326], [5.3, 1.215, 20.807], [6.137, 3.307, 17.461], [6.973, 1.329, 17.283], [9.303, 4.711, 22.388], [9.597, 10.255, 18.046], [8.155, 9.964, 22.818], [8.672, 8.222, 18.635], [8.315, 3.963, 14.273], [7.823, 4.71, 21.009], [7.689, 6.695, 15.242], [6.711, 6.461, 21.295], [2.898, 9.965, 22.812], [8.157, 6.464, 22.817], [1.462, 2.966, 21.275], [4.51, 9.621, 18.357], [3.054, 8.434, 18.85], [6.966, 7.814, 17.664], [10.174, 3.451, 15.824], [6.715, 9.962, 21.291], [9.737, 2.634, 18.489], [1.597, 9.728, 19.085], [5.341, 2.96, 22.768], [5.296, 4.71, 20.809], [1.461, 6.467, 21.277], [2.577, 8.217, 20.993], [2.528, 4.627, 17.183], [7.826, 8.212, 21.004], [9.301, 8.213, 22.387], [3.524, 4.575, 18.921], [5.032, 8.154, 16.081], [5.297, 8.206, 20.809], [8.156, 2.96, 22.821], [9.304, 1.213, 22.386], [5.342, 6.458, 22.768], [0.959, 3.314, 17.477], [0.046, 4.715, 20.796], [0.839, 10.039, 17.077], [8.76, 1.337, 14.651], [5.886, 4.062, 15.592], [0.099, 2.966, 22.753], [8.886, 4.566, 19.011], [7.296, 3.056, 19.228], [4.044, 4.714, 22.39], [5.341, 9.962, 22.758], [6.36, 3.413, 13.628], [8.486, 6.464, 19.455], [2.58, 1.214, 20.991], [7.77, 4.826, 17.304], [4.045, 8.213, 22.39], [1.564, 1.384, 16.746], [2.705, 6.495, 19.213], [8.347, 1.22, 18.789], [2.576, 4.719, 20.994], [0.097, 6.464, 22.754], [6.126, 9.613, 17.306], [0.051, 1.22, 20.796], [4.046, 1.213, 22.388], [4.344, 2.435, 13.033], [7.287, 9.817, 15.584], [7.828, 1.212, 21.001], [3.207, 7.668, 15.356], [2.899, 2.965, 22.804], [2.899, 6.467, 22.809], [0.153, 2.533, 13.491], [7.352, 0.752, 15.052], [2.621, 1.817, 15.635], [10.363, 4.128, 10.527], [2.207, 3.24, 12.884], [4.012, 5.888, 15.478], [2.219, 5.333, 12.716], [8.804, 8.548, 15.05], [1.44, 6.715, 14.851], [4.47, 2.891, 18.267], [9.637, 7.787, 16.949], [9.324, 5.485, 15.996], [1.61, 0.904, 11.966], [4.526, 10.137, 12.893], [-0.004, 0.355, 13.309], [3.149, 4.567, 15.779], [3.419, 0.728, 14.932], [2.292, 8.505, 16.921]]}, "notes_on_the_results": {"known_limit": "Where our DFT code holds a lanthanide's 4f shell in the core, it uses pslibrary's PAW files with an added f projector. That projector was set by agreement with VASP, so a repeat in VASP isn't wholly independent. "}, "run_times": ["melt and quench of 2 cells with the learned potential PET-MAD, 64 runs (162 atoms): 2,083 to 5,245 s each on 4 vCPUs (AMD EPYC, Intel Xeon).", "r²SCAN relaxation in our DFT code, 128 runs (162 atoms): 116 to 1,040 s each on 16 vCPUs (AMD EPYC, Intel Xeon).", "HSE06 single point in our DFT code, 4 runs (162 atoms): 441 to 1,067 s each on 16 vCPUs (AMD EPYC, Intel Xeon)."]}